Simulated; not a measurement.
{"formula": "Li2PbGeS4", "space_group": "I-42m", "property": "the gap in a hybrid made for molecules, with unscreened exchange at long range", "method": {"name": "a long-range corrected hybrid, starting from the crystal as relaxed in r²SCAN", "program": "dft", "settings": {"hybrid": "LC-wPBE"}, "run_in": "LC-ωPBE", "as_run": ["The DFT code calculated the crystal as relaxed in r²SCAN, with no atom moved, in LC-ωPBE, which has no exact exchange at short range and 100% at long range, on PBE."], "in_general": "CAM-B3LYP (Yanai et al., 2004) and LC-ωPBE (Vydrov and Scuseria, 2006) lack a crystal's screening. Spin–orbit coupling and zero-point motion are left out. Allowing for those, in our tests CAM-B3LYP's gaps were 1 to 3 eV too wide in semiconductors and main-group oxides, and LC-ωPBE's 4 to 5, reaching 5 and 7 with partly filled d shells. CAM-B3LYP was within about 1 eV in alkali halides and alkaline-earth fluorides. The DFT code gives the levels and the moments. Our own scripts find the band edges, taking levels between the k-mesh's points from a like hybrid of shorter range.", "caveats": ["Spin–orbit coupling, which is left out, may narrow this gap. In our tests on 186 insulators with lead, pooled over methods from PBE and r²SCAN to hybrids and G₀W₀, it took 0.3 eV off the gap in the median, and up to 1.4."]}, "notes": ["The DFT code calculated the crystal as relaxed in r²SCAN, with no atom moved, in LC-ωPBE, which has no exact exchange at short range and 100% at long range, on PBE."], "structure": {"cell": {"a": 6.523, "c": 7.871}, "sites": [["Li", "4d", 0, 0.5, 0.25], ["Pb", "2a", 0, 0, 0], ["Ge", "2b", 0, 0, 0.5], ["S", "8i", 0.197, 0.197, 0.3388]], "relaxed_in": "r²SCAN", "starting_structure": "a measured one from the Crystallography Open Database"}, "values": {"band_gap_by_LC-ωPBE_in_eV": 7.59}, "notes_on_the_results": {"notes": ["Band gap (LC-ωPBE): 7.59 eV, indirect, from the zone-boundary point k = (0.5, 0, 0.5) to a point near k = (0.73, 0, 0.09). The least direct gap is 7.62 eV, at a point near k = (0.73, 0, 0.09). Spin–orbit coupling, which is left out, may narrow this gap. In our tests on 186 insulators with lead, pooled over methods from PBE and r²SCAN to hybrids and G₀W₀, it took 0.3 eV off the gap in the median, and up to 1.4. r²SCAN's own gap is 2.64 eV, from the zone-boundary point k = (0.5, 0, 0.5) to a point near k = (0.29, 0.29, 0.57), and its least direct gap is 2.69 eV. Here k is in the reciprocal axes of the conventional cell."]}, "run_times": {"this_calculation": ["LC-ωPBE single point (8 atoms, 75 k-points): 22 s on 16 vCPUs (AMD EPYC).", "The DFT code, double-range-separated hybrid single point with band energies (8 atoms, 75 k-points, bands at 9 k-points): 49 s on 16 vCPUs (AMD EPYC).", "Together these used 19 vCPU-minutes."]}}